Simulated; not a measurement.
{"formula": "Ca5P8", "space_group": "C2/m", "property": "Seebeck coefficient against doping and temperature", "of": {"carriers": "holes"}, "method": {"name": "Boltzmann equation at a constant relaxation time, on r²SCAN's bands with spin–orbit coupling", "program": "The DFT code and BoltzTraP2 26.3.1"}, "notes": ["BoltzTraP2 interpolated the bands from 383 k-points that symmetry leaves distinct, and misses further points near the edges by about 1 meV.", "Each mass is that of one parabolic band with as many holes and the same conductivity or Seebeck coefficient.", "The values without an axis are for grains of all orientations side by side. In so low a symmetry the axes are the conductivity's principal ones, which are found anew at each doping and temperature.", "While one sign of carrier conducts, the coefficient depends on how the relaxation time changes with energy, and not on its length. The second set of values has scattering in proportion to the density of states, which in doped crystals missed measurements by more, nearly always falling short, and sometimes had the wrong sign.", "The highest power factor is sought among the dopings of 10¹⁷ to 10²¹ per cm³ that give the coefficient the carriers' own sign, and leave the Fermi level within 0.5 eV of the gap.", "Doping only moves the Fermi level in the static crystal's bands, which is crude at 10²¹ per cm³. Phonon drag and polarons are left out, and whether the crystal can be so doped or so heated isn't calculated.", "The remaining notes are on the crystal's structure and ground state.", "The gap in r²SCAN is typically 20 to 30% too narrow, by our tests."], "caution": "Some of these results are doubtful; see the notes after them.", "structure": {"cell": {"a": 6.911, "b": 11.901, "c": 7.487, "beta": 108.2}, "sites": [["Ca", "2a", 0, 0, 0], ["Ca", "4g", 0, 0.325, 0], ["Ca", "4h", 0, 0.1654, 0.5], ["P", "4i", 0.2784, 0, 0.7422], ["P", "4i", 0.4475, 0, 0.3366], ["P", "8j", 0.2315, 0.3476, 0.7401]], "relaxed_in": "r²SCAN", "starting_structure": "a calculated one from the Materials Project"}, "values": {"net_doping_per_cm3": [1e+18, 1e+19, 1e+20, 1e+21], "seebeck_coefficient_microvolt_per_K": {"300 K": [538, 342, 161, 48], "600 K": [642, 444, 252, 99], "900 K": [705, 512, 317, 145]}, "seebeck_coefficient_with_scattering_by_density_of_states_microvolt_per_K": {"300 K": [476, 281, 106, -19], "600 K": [568, 371, 179, 13], "900 K": [624, 432, 236, 56]}, "seebeck_coefficient_by_axis_microvolt_per_K": {"best conducting": {"300 K": [538, 342, 161, 47], "600 K": [638, 440, 248, 90], "900 K": [697, 503, 308, 131]}, "second": {"300 K": [540, 343, 162, 50], "600 K": [645, 447, 256, 105], "900 K": [709, 517, 322, 150]}, "third": {"300 K": [537, 340, 159, 46], "600 K": [647, 450, 260, 126], "900 K": [736, 544, 350, 194]}}, "conductivity_over_relaxation_time_1e18_per_ohm_m_s": {"300 K": [0.037, 0.37, 3.5, 22], "600 K": [0.028, 0.28, 2.7, 18], "900 K": [0.019, 0.19, 1.9, 14]}, "conductivity_over_relaxation_time_by_axis_1e18_per_ohm_m_s": {"best conducting": {"300 K": [0.059, 0.58, 5.5, 35], "600 K": [0.044, 0.43, 4.1, 27], "900 K": [0.029, 0.29, 2.8, 20]}, "second": {"300 K": [0.044, 0.43, 4.1, 27], "600 K": [0.033, 0.33, 3.2, 22], "900 K": [0.024, 0.23, 2.3, 17]}, "third": {"300 K": [0.0094, 0.093, 0.88, 5.2], "600 K": [0.0071, 0.07, 0.67, 4.6], "900 K": [0.0053, 0.052, 0.51, 4.2]}}, "undoped_seebeck_coefficient_microvolt_per_K": {"900 K": -326}, "undoped_seebeck_coefficient_with_scattering_by_density_of_states_microvolt_per_K": {"900 K": -396}, "undoped_seebeck_coefficient_by_axis_microvolt_per_K": {"best conducting": {"900 K": -412}, "second": {"900 K": -250}, "third": {"900 K": -254}}, "undoped_conductivity_over_relaxation_time_1e18_per_ohm_m_s": {"900 K": 0.0021}, "undoped_conductivity_over_relaxation_time_by_axis_1e18_per_ohm_m_s": {"best conducting": {"900 K": 0.0029}, "second": {"900 K": 0.0028}, "third": {"900 K": 0.00055}}, "undoped_carriers_of_each_sign_per_cm3": {"900 K": 3.5e+16}, "fermi_level_below_the_valence_band_top_eV": {"300 K": [-0.1, -0.04, 0.04, 0.19], "600 K": [-0.26, -0.14, -0.01, 0.15], "900 K": [-0.46, -0.28, -0.1, 0.11]}, "conductivity_mass_in_electron_masses": {"300 K": [0.76, 0.76, 0.81, 1.3], "600 K": [1.0, 1.0, 1.1, 1.6], "900 K": [1.5, 1.5, 1.5, 2.0]}, "seebeck_mass_in_electron_masses": {"300 K": [1.4, 1.4, 1.5, 1.6], "600 K": [1.6, 1.6, 1.6, 1.8], "900 K": [1.8, 1.8, 1.8, 1.9]}, "highest_power_factor_over_relaxation_time_1e10_W_per_m_K2_s": {"300 K": 9.2, "600 K": 21, "900 K": 30}, "doping_at_that_power_factor_per_cm3": {"300 K": 1e+20, "600 K": 4e+20, "900 K": 7e+20}, "seebeck_coefficient_at_that_power_factor_microvolt_per_K": {"300 K": 138, "600 K": 159, "900 K": 170}, "gap_of_these_bands_eV": 1.41}, "ground_state": {"method": "r²SCAN", "program": "dft", "energy_above_hull_meV_per_atom": 0, "magnetic_order": "none"}, "notes_on_the_results": {"notes": ["The bands have a gap of 1.41 eV, against a gap of 1.41 eV without spin–orbit coupling.", "Within 0.3 eV of their top, the valence bands have maxima at a point near k = (0.67, 0, −0.3) (2 valleys), at Γ (one valley, 0.20 eV lower) and at Γ (one valley, 0.28 eV lower). Here k is in the reciprocal axes of the conventional cell. Valleys with a barrier of under 15 meV between them count as one.", "The undoped values hang on the gap, and the coefficient above all on the assumption that electrons and holes have the same relaxation time. At 900 K they hold only for a perfect crystal, since a real one's defects can outnumber so few carriers. At 300 and 600 K the gap is too wide for the sums to give them."], "on_the_method": {"known_error": "In our only tests with gaps over 1 eV in r²SCAN, on three oxides and TiCoSb, whose gaps reach 2.2 eV, it fell short of all 14 measured coefficients, typically by a third."}}, "run_times": {"this_property": ["r²SCAN+SOC single point with band energies, 3 runs (13 atoms, 32 k-points): from 24 s (bands at 52 k-points) to 66 s (bands at 203 k-points) on 16 vCPUs (AMD EPYC), summing to 2.3 min.", "BoltzTraP2, band interpolation and Boltzmann transport (13 atoms, 13 bands, 383 irreducible k-points): 7 s on 4 vCPUs (Intel Xeon).", "BoltzTraP2, band interpolation and search for valleys (13 atoms, 13 bands, 383 irreducible k-points): 4 s on 4 vCPUs (Intel Xeon).", "Together these used 37 vCPU-minutes."]}}